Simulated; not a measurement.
{"film": "amorphous In–Ga–Zn oxide (In:Ga:Zn = 3:1:1)", "defect": "an oxygen vacancy", "method": "Plane-wave PAW DFT in VASP 6.6.1, with the potentials In_d, Ga_d_GW, Zn, O and H, at 450 eV, in a periodic amorphous cell of about 72 metal atoms, made self-consistent at the one k-point (¼, ¼, ¼). Each run begins with a rough one in PBEsol, which in a charged cell gives a BRMIX warning, as it starts from neutral atoms. Every run is a single point at a structure that r²SCAN relaxed in our DFT code, in a cell that a learned potential had quenched. A defect's structure is a minimum from a search about one site. It needn't be the lowest there, nor its charge the stable one. The cell has one defect for about 100 O, and a uniform background cancels any charge. Its O are matched to the perfect film's by the least movement, which also names any vacant site, and a distance from the defect is from the nearest of that site and its H. The O K edge is the absorption of X-rays by one O's 1s electron, in the dipole approximation, as the mean of three polarisations. The cell is made self-consistent, without spin, with a whole 1s electron or half of one taken from that O and from the cell, in the meta-GGA r²SCAN or LAK. With that density held, the empty levels are found at four special k-points. A line's energy is its level, plus the cost in total energy of the whole hole in the same functional, plus one constant for each method, which puts crystalline ZnO's highest peak at 537.6 eV, the median of seven published spectra, which span 1.1 eV. Lines are Gaussians, 1 eV wide at half height, and there are no vibrations or excitations of a second electron. Everything is for 528 to 548 eV. The edge is where the cross-section first reaches 0.25 Mb, the mean energy is weighted by it, and a peak is a maximum that stands out by 3% of the highest. An initial-state shift is the depth of r²SCAN's 1s level with no hole, less the mean in the perfect cell. For that, the levels of the half of the atoms that lie furthest from the defect are aligned with the perfect cell's. The O is the hydroxyl's, or at a vacancy the one within 4 Å whose level the vacancy changes most, up or down. It's compared with the O at the same site of the perfect film. A film's spectrum would be the mean over all its O. The initial-state shifts aren't corrected for the charged defect's periodic images or background. In, Ga and Zn count as bonded to O within 2.65, 2.35 and 2.5 Å, and to H within 2.45, 2.2 and 2.25, and H to O within 1.3.", "film's_making": "The film is modelled by 8 cubic, periodic and stoichiometric cells of 168 atoms, with no surface and no hydrogen of their own. A learned potential cooled each from a melt, at 10 K/ps from 1,900 to 700 K, at no pressure. r²SCAN relaxed the cells to zero pressure, though a cube keeps a shear stress of about 1 GPa, and aged them: it put a vacancy (neutral, and +2) or a proton at each O, or a hydride beside each metal atom, relaxed, undid that and relaxed again, and kept any form that was over 0.04 eV lower with no O–O or metal–metal bond. A wider search can still find lower ones. A sputtered or ALD film isn't made so, and its structure may differ.", "known_errors": "At three sites in r²SCAN with a whole hole, a 3×3×3 mesh in place of the four k-points changed the cross-section by 1% on average, and moved the edge and peaks by at most 0.1 eV, though a faint peak can come or go. No larger cell was tried, and no second code has repeated a spectrum.", "lab_check": "Six measured peaks of crystalline β-Ga₂O₃, In₂O₃ and Mg(OH)₂ were compared with our nearest ones. On the scale that we had fixed beforehand, from the highest peaks of ZnO and MgO, r²SCAN's with a whole hole were 1.0 eV off on average, or 30% of the peaks' spacing, which misses our bar of 15%. That matched different peaks of MgO, so after seeing the spectra we set the scale here on ZnO alone. On it the miss is 0.5 eV (15%) with a whole hole in either functional, which is no fresh test. Half a hole does as well on the oxides, but gives no separate first peak in the hydroxide. The heights weren't checked, and we found no measured spectrum of a film like these or of a defect.", "series": "O K edges: oxygen vacancies in amorphous In–Ga–Zn oxide (In:Ga:Zn = 3:1:1)", "cell": {"name": "cell 4, site 144", "atoms_with_no_defect": "In42 Ga14 Zn14 O98", "side_Å": 13.01, "film's_density_g/cm³": 6.27}, "charge": "+2", "metals_about_the_vacant_site_in_the_perfect_film": "InZn3", "atoms_within_4_Å_of_the_defect_or_described_below,_by_their_numbers_in_this_cell,_xyz_in_Å": "the vacant site: 0.00 0.00 0.00; Zn 56: 1.80 -0.21 1.27; Zn 57: -0.64 -1.02 -2.30; O 125: 2.62 0.43 -0.30; O 154: -1.35 -1.99 1.17; In 23: -1.47 0.02 2.24; O 117: 0.00 2.27 -1.43; O 92: 0.53 0.27 2.62; Zn 65: 1.66 2.15 -0.40; O 139: 1.01 -0.39 -2.95; O 80: -1.62 2.10 1.72; Zn 64: 2.58 -0.98 -1.80; O 103: -2.53 -0.75 -2.14; O 126: 2.14 -2.03 1.77; Zn 68: 0.96 1.58 -2.96; O 97: 1.52 2.93 1.37; O 102: -0.74 -2.97 -2.13; In 9: 0.33 -3.04 2.17; Ga 47: -3.85 -0.25 -0.99", "O": "atom 139", "is": "the most changed O within 4 Å", "neighbours_(and_how_many_O_each_metal_has)": "Zn at 1.89 Å (3 O), Zn at 1.97 Å (4 O), Zn at 2.04 Å (4 O), Zn at 2.12 Å (4 O)", "from_the_defect_Å": 3.14, "in_the_perfect_film": "Zn at 1.96 Å (4 O), Zn at 2.01 Å (4 O), Zn at 2.03 Å (4 O), Zn at 2.05 Å (4 O)", "moved_from_there_Å": 0.06, "initial-state_shift_in_r²SCAN_eV": 0.88, "of_which_the_change_from_the_perfect_film_eV": 0.51, "absorption_in_the_perfect_film": {"cross-section_in_Mb_at_every_0.5_eV_from_528_eV": {"r²SCAN, whole hole": "0.00 0.00 0.00 0.00 0.00 0.00 0.02 0.07 0.17 0.28 0.45 0.80 1.24 1.53 1.50 1.27 0.95 0.81 0.75 0.66 0.61 0.55 0.48 0.41 0.36 0.34 0.35 0.34 0.32 0.32 0.33 0.34 0.35 0.39 0.43 0.41 0.38 0.36 0.37 0.38 0.38", "r²SCAN, half a hole": "0.00 0.00 0.00 0.00 0.01 0.03 0.07 0.13 0.20 0.26 0.39 0.64 1.01 1.34 1.48 1.45 1.33 1.21 1.07 0.96 0.87 0.77 0.65 0.55 0.50 0.48 0.45 0.41 0.39 0.39 0.39 0.39 0.42 0.48 0.49 0.45 0.42 0.43 0.43 0.42 0.42", "LAK, whole hole": "0.00 0.00 0.00 0.00 0.00 0.01 0.03 0.09 0.20 0.32 0.54 0.95 1.37 1.48 1.34 1.12 0.87 0.77 0.70 0.61 0.58 0.53 0.45 0.39 0.34 0.33 0.34 0.33 0.30 0.31 0.33 0.34 0.35 0.39 0.42 0.39 0.36 0.36 0.36 0.37 0.38"}, "peaks_in_eV_(and_Mb)": {"r²SCAN, whole hole": "534.6 (1.55), 545.1 (0.43)", "r²SCAN, half a hole": "535.1 (1.49), 544.8 (0.49)", "LAK, whole hole": "534.4 (1.48), 545.0 (0.42)"}, "edge_eV": {"r²SCAN, whole hole": 532.35, "r²SCAN, half a hole": 532.44, "LAK, whole hole": 532.23}, "mean_energy_eV": {"r²SCAN, whole hole": 538.33, "r²SCAN, half a hole": 538.55, "LAK, whole hole": 538.23}}, "absorption_with_the_defect": {"cross-section_in_Mb_at_every_0.5_eV_from_528_eV": {"r²SCAN, whole hole": "0.00 0.00 0.00 0.00 0.00 0.01 0.04 0.12 0.22 0.36 0.58 0.89 1.16 1.27 1.30 1.25 1.02 0.74 0.64 0.62 0.62 0.61 0.55 0.44 0.38 0.35 0.31 0.31 0.35 0.36 0.35 0.37 0.39 0.40 0.39 0.38 0.39 0.41 0.43 0.45 0.45", "r²SCAN, half a hole": "0.00 0.00 0.00 0.00 0.00 0.02 0.06 0.13 0.25 0.39 0.55 0.74 0.95 1.15 1.37 1.45 1.28 1.06 0.95 0.90 0.87 0.83 0.70 0.57 0.51 0.43 0.40 0.43 0.43 0.40 0.41 0.43 0.45 0.46 0.44 0.43 0.44 0.46 0.50 0.51 0.48", "LAK, whole hole": "0.00 0.00 0.00 0.00 0.00 0.02 0.09 0.18 0.26 0.41 0.68 0.98 1.13 1.15 1.21 1.16 0.92 0.70 0.63 0.61 0.61 0.60 0.52 0.42 0.36 0.32 0.29 0.30 0.32 0.33 0.33 0.36 0.39 0.39 0.38 0.37 0.38 0.40 0.42 0.45 0.44"}, "peaks_in_eV_(and_Mb)": {"r²SCAN, whole hole": "535.1 (1.30)", "r²SCAN, half a hole": "535.4 (1.46)", "LAK, whole hole": "535.1 (1.21)"}, "edge_eV": {"r²SCAN, whole hole": 532.13, "r²SCAN, half a hole": 532.0, "LAK, whole hole": 531.97}, "mean_energy_eV": {"r²SCAN, whole hole": 538.43, "r²SCAN, half a hole": 538.64, "LAK, whole hole": 538.33}}, "change_from_the_perfect_film_eV": {"edge": {"r²SCAN, whole hole": -0.22, "r²SCAN, half a hole": -0.44, "LAK, whole hole": -0.26}, "mean energy": {"r²SCAN, whole hole": 0.11, "r²SCAN, half a hole": 0.09, "LAK, whole hole": 0.1}}, "run_times": ["r²SCAN ground state, with core levels and field gradients, in VASP, 2 runs (167 to 168 atoms): 731 to 842 s each on 16 vCPUs (AMD EPYC, Intel Xeon).", "r²SCAN single point with a core hole, and its absorption at that density, in VASP, 2 runs (167 to 168 atoms): 2,434 to 3,655 s each on 16 vCPUs (AMD EPYC).", "r²SCAN single point with half a core hole, and its absorption at that density, in VASP, 2 runs (167 to 168 atoms): 1,594 to 1,841 s each on 16 vCPUs (Intel Xeon).", "LAK single point with a core hole, and its absorption at that density, in VASP, 2 runs (167 to 168 atoms): 2,796 to 3,173 s each on 16 vCPUs (AMD EPYC).", "LAK ground state, with core levels and field gradients, in VASP, 2 runs (167 to 168 atoms): 495 to 853 s each on 16 vCPUs (AMD EPYC, Intel Xeon)."]}